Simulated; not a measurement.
{"material": "CoAl(110) on BaO(001) (rock salt structure)", "family": "metal films on oxides and halides", "design": {"metal": "CoAl(110)", "substrate": "BaO(001)"}, "interface": "CoAl(110) on BaO(001) (rock salt structure)", "metal_structure": "caesium chloride", "model": "A clean film on a clean face, at 0 K. It is strained to a common cell with at least six of its atoms to a layer, and never to a smaller one or a multiple of that, even where the two lattices match, so it usually meets the face at many different sites. The work of adhesion is the work to part them, or twice the metal's surface energy if that is less. The contact angle follows from it by the Young–Dupré equation.", "method": "r²SCAN+rVV10 with PAW at 450 eV, in the DFT code. The learned potential PET-MAD searched for the face's reconstruction and the film's placing, and DFT relaxed the lowest that it found, with the ceramic's lower half held and the film's outer layers rigid. There is no dipole correction. Each material's crystal and surface energy, and an insulator's band edges, were calculated once beforehand, and aren't among this design's timed runs.", "check_against_measurements": {"summary": "The work of adhesion was compared with published wetting, mostly read at second hand (Harding 1970, Ogino 1973, Li 1992, Gladkikh 2015, and others). Nearly all is of liquid drops, whose works were divided by 0.78, the median ratio of the liquids' measured tensions to the calculated surface energies. On 46 pairs, changes were 0.73 J/m² off, against 0.84 for predicting none, but changes of substrate alone were no better than predicting none, and Fe, Co and Ni on silica came out about 1 J/m² too low. So the least change is supported only for a change of metal. A single contact angle, fitted to all pairs, does better, at 0.60. Pairs that reacted in the laboratory were left out, though some are allowed here, such as Ti on MgO. The angle was not scored, and the height and the barrier are unchecked. Three pairs that were found later, on Y₂O₃ and BaTiO₃, were missed by 0.4 to 0.6 J/m², and leave those figures nearly as they are. Only 16 of the listed crystals were compared, so the rest are unchecked, as are films of Sb, Bi and compounds.", "properties": {"work of adhesion": {"bar": "missed, with an error in a change of 0.73 J/m² where at most 0.45 was allowed, and 73% of signs right where 80% were needed", "least_change_taken_as_resolved": "0.8 J/m²"}}, "failed": {"a work of adhesion's change between two substrates": "an error in a change of 0.68 J/m², against a bar of 0.45 and 0.60 for predicting no change"}}, "warnings": ["The film is perfectly ordered, and none of its elements is let gather at a face. Its contact angle is only formal."], "caution": "Some of these results are doubtful; see the notes after them.", "work_of_adhesion_J_per_m2": 0.91, "work_to_part_J_per_m2": 0.91, "work_to_part_before_sides_relax_J_per_m2": 1.58, "work_to_part_by_PET_MAD_J_per_m2": 0.61, "given_back_as_sides_relax_J_per_m2": {"film": 0.36, "ceramic": 0.31}, "contact_angle_degrees": 131, "metal_surface_energy_J_per_m2": 2.67, "ceramic_surface_energy_mean_of_both_faces_J_per_m2": 0.56, "first_layer_above_highest_ceramic_atom_angstrom": 2.61, "first_layer_to_nearest_ceramic_atom": {"Al–Ba": {"least_angstrom": 3.36, "mean_angstrom": 3.54, "film_atoms": 4, "film_atoms_near_the_least": 4, "near_means_within_angstrom": 0.35}, "Al–O": {"least_angstrom": 1.81, "mean_angstrom": 3.34, "film_atoms": 4, "film_atoms_near_the_least": 1, "near_means_within_angstrom": 0.35}, "Co–Ba": {"least_angstrom": 3.72, "mean_angstrom": 3.75, "film_atoms": 4, "film_atoms_near_the_least": 4, "near_means_within_angstrom": 0.35}, "Co–O": {"least_angstrom": 3.66, "mean_angstrom": 3.68, "film_atoms": 4, "film_atoms_near_the_least": 4, "near_means_within_angstrom": 0.35}}, "in_the_top_angstrom_of_a_cell_of_the_bare_face": "1 Ba and 1 O", "area_angstrom2": 45.7, "film_principal_strains": [0.0385, -0.0209], "angle_as_laid_between_film_shortest_in_plane_bond_and_face_shortest_repeat_degrees": 11.3, "k_mesh": [5, 3, 1], "electron_barrier_with_HSE06_edges_eV": 1.8, "ceramic_HSE06_gap_on_its_mesh_eV": 3.27, "barrier_range_over_the_middle_atoms_eV": 1.14, "barrier_definition": "The bulk's HSE06 conduction edge, lined up on the electrostatic potential at the slab's middle atoms, less the slab's r²SCAN+rVV10 Fermi level. The range is the span of those atoms' line-ups. That span is between single sites of a thin, relaxed slab, and isn't the mean's error. In 173 test designs the innermost atoms alone moved the mean by at most about 0.25 eV.", "bulk_HSE06_and_r2SCAN_edges_seconds_on_16_CPUs": 16, "crystals": ["CoAl is indexed in Pm-3m, with a = 2.818 Å, as DFT relaxed it. It started from the Materials Project's entry mp-284, which PET-MAD relaxed first."], "structure_relaxed_by_PET_MAD": {"cell_angstrom": [[3.902, 3.902, 0.0], [-3.902, 7.803, 0.0], [0.0, 0.0, 25.927]], "elements": ["Ba", "Ba", "Ba", "O", "O", "O", "Ba", "Ba", "Ba", "O", "O", "O", "Ba", "Ba", "Ba", "O", "O", "O", "Al", "Al", "Al", "Al", "Co", "Co", "Co", "Co", "Al", "Al", "Al", "Al", "Co", "Co", "Co", "Co", "Al", "Al", "Al", "Al", "Co", "Co", "Co", "Co", "Al", "Al", "Al", "Al", "Co", "Co", "Co", "Co"], "positions_angstrom": [[-1.952, 9.75, 5.5], [1.949, 5.848, 5.5], [-1.952, 5.848, 5.5], [-0.027, 3.886, 5.596], [-0.027, 7.787, 5.596], [3.875, 3.886, 5.596], [0.0, 0.0, 8.231], [-0.0, 3.902, 8.231], [-0.0, 7.803, 8.231], [1.951, 1.951, 8.231], [1.951, 5.852, 8.231], [-1.951, 5.852, 8.231], [1.87, 2.031, 11.114], [2.026, 5.78, 11.111], [-1.924, 5.866, 11.172], [-0.028, 3.958, 10.807], [0.04, 7.87, 11.728], [-3.883, 7.819, 10.808], [2.03, 9.844, 14.492], [0.058, 7.879, 13.53], [-2.87, 10.853, 14.434], [-0.862, 12.746, 14.43], [0.581, 5.497, 14.505], [2.473, 7.396, 14.5], [-0.414, 10.285, 14.502], [-2.316, 8.392, 14.507], [-0.418, 4.492, 16.426], [1.538, 6.439, 16.435], [-1.378, 9.355, 16.436], [0.577, 11.3, 16.428], [-0.872, 6.944, 16.46], [1.033, 8.849, 16.461], [-1.87, 11.799, 16.482], [0.08, 13.75, 16.483], [2.031, 9.848, 18.435], [0.08, 7.897, 18.435], [-2.846, 10.823, 18.435], [-0.895, 12.774, 18.435], [0.568, 5.458, 18.435], [2.519, 7.409, 18.435], [-0.408, 10.335, 18.435], [-2.358, 8.385, 18.435], [-0.408, 4.483, 20.427], [1.543, 6.434, 20.427], [-1.383, 9.36, 20.427], [0.568, 11.311, 20.427], [-0.895, 6.922, 20.427], [1.056, 8.872, 20.427], [-1.871, 11.798, 20.427], [0.08, 13.749, 20.427]]}, "structure_relaxed_by_DFT": {"cell_angstrom": [[3.902, 3.902, 0.0], [-3.902, 7.803, 0.0], [0.0, 0.0, 25.927]], "elements": ["Ba", "Ba", "Ba", "O", "O", "O", "Ba", "Ba", "Ba", "O", "O", "O", "Ba", "Ba", "Ba", "O", "O", "O", "Al", "Al", "Al", "Al", "Co", "Co", "Co", "Co", "Al", "Al", "Al", "Al", "Co", "Co", "Co", "Co", "Al", "Al", "Al", "Al", "Co", "Co", "Co", "Co", "Al", "Al", "Al", "Al", "Co", "Co", "Co", "Co"], "positions_angstrom": [[-1.952, 9.75, 5.5], [1.949, 5.848, 5.5], [-1.952, 5.848, 5.5], [-0.027, 3.886, 5.596], [-0.027, 7.787, 5.596], [3.875, 3.886, 5.596], [0.0, 0.0, 8.231], [0.0, 3.902, 8.231], [0.0, 7.803, 8.231], [1.951, 1.951, 8.231], [1.951, 5.852, 8.231], [-1.951, 5.852, 8.231], [1.879, 2.051, 11.086], [2.042, 5.782, 11.087], [-1.941, 5.884, 11.09], [-0.011, 3.91, 10.801], [0.049, 7.848, 11.736], [-3.891, 7.763, 10.802], [2.026, 9.841, 14.449], [0.061, 7.873, 13.547], [-2.879, 10.847, 14.416], [-0.869, 12.739, 14.418], [0.572, 5.49, 14.488], [2.472, 7.398, 14.482], [-0.417, 10.286, 14.479], [-2.323, 8.387, 14.486], [-0.423, 4.49, 16.405], [1.542, 6.428, 16.41], [-1.388, 9.358, 16.41], [0.576, 11.294, 16.404], [-0.873, 6.943, 16.417], [1.027, 8.843, 16.418], [-1.873, 11.794, 16.451], [0.077, 13.746, 16.451], [2.028, 9.844, 18.408], [0.077, 7.894, 18.408], [-2.849, 10.82, 18.408], [-0.898, 12.771, 18.408], [0.565, 5.455, 18.408], [2.516, 7.406, 18.408], [-0.411, 10.332, 18.408], [-2.362, 8.381, 18.408], [-0.411, 4.48, 20.4], [1.54, 6.43, 20.4], [-1.386, 9.357, 20.4], [0.565, 11.308, 20.4], [-0.898, 6.918, 20.4], [1.052, 8.869, 20.4], [-1.874, 11.795, 20.4], [0.077, 13.746, 20.4]]}, "notes_on_the_results": {"warnings": ["The first layer has been pulled out of shape. For 1 of its 4 Al, the nearest atom of the film's other layers is 3.16 Å away, against 2.42 Å as it was laid. Parting the film just behind that layer wasn't calculated.", "The ceramic's top, from which the height is taken, is at its highest O, and 0.77 Å above the bare face's. Of the atoms in its outer 1 Å, 1 of 3 O has risen by 0.87 Å and 3 of 3 Ba have risen by 0.13 Å. The rest have kept their heights within 0.1 Å."]}, "run_times": ["search of a film's placings with PET-MAD (50 atoms): 60 s on 16 vCPUs (AMD EPYC).", "r²SCAN+rVV10 relaxation of a slab, 5 runs (18 to 50 atoms): 21 to 182 s each on 16 vCPUs (AMD EPYC).", "r²SCAN+rVV10 levels of a slab (50 atoms): 29 s on 16 vCPUs (Intel Xeon)."]}